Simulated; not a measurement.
{"material": "amorphous Ti₁O₁.₄₅N₀.₃₆ on monolayer WS₂", "family": "amorphous insulators on monolayer channels", "design": {"channel": "WS2", "host": "Ti", "guest": null, "share": 0.3, "nitrogen": 0.2}, "what": "one periodic stack of amorphous Ti₁O₁.₄₅N₀.₃₆ and monolayer WS₂, with two interfaces", "formula": "Ti42W12H8N16O64S24", "method": "A stack is periodic, with one perfect trigonal prismatic sheet of 12 formula units between the two faces of a film of the insulator. The film was melted and quenched alone by the learned potential PET-MAD, with every mass set to 25 u, and four hydrogens on each face, which extra anions balance (two H₂O in an oxide). Restraints kept it within 21 Å, the anions apart, and each hydrogen on an anion near its face. That potential, with D3's dispersion, laid the sheet on the film and set the stack's height. Then r²SCAN+rVV10 relaxed its atoms for up to about eight steps at Γ, and r²SCAN at one other k-point lined up the sheet and the film's middle by the potentials at their atoms. The insulator's edges are medians over 6 cells of the glass alone, which PET-MAD quenched and r²SCAN relaxed. They are from PBE0 with 1/ε∞ of exact exchange, in one snapshot of PET-MAD's zero-point and 300 K vibrations. The sheet is cut from the 2H crystal, as r²SCAN+rVV10 relaxes that. Its edges are the free sheet's in HSE06, each moved as spin–orbit coupling moves r²SCAN's. The code is our DFT code, but for the crystal, the spin–orbit shifts and the glass's ε∞, which are VASP's.", "check_against_measurements": {"summary": "This method failed its check, against 20 barriers for holes by photoemission on MoS₂ and WS₂ of one or more layers. A change of insulator was 1.31 eV off (root mean square), where 0.5 was allowed and predicting no change gives 1.28. The values were 1.0 eV off, and the worst, one each of TiO₂ and ZnO, 2.5 eV. Three changes of channel on silica were 0.95 eV off, against 0.57. Six conduction edges by internal photoemission were from 0.4 eV too low to 1.4 eV too high. These figures are from before hydrogen was tethered to the anions in the melt. The channel's gap, which the barrier for electrons subtracts, is unchecked, as are the density, the permittivity and the bonds.", "properties": {}}, "caveats": ["The barriers rest on the dipoles of the film's faces, which the potential and the assumed amount of hydrogen set, and the standard errors leave that out. The potential feels no long-range field, and nothing keeps a film unpolarised. So a stack's barriers are for the film's middle, between faces whose own can differ by 2 eV. An insulator that is grown on a sheet may meet it quite differently, and its screening of the sheet's gap isn't included.", "A stack has a gap if r²SCAN gives it over 0.3 eV at its one k-point. The others are averaged in, and the mean is unsound if they are the majority.", "By our own rule, a cell is partly crystallised if its cations' strongest Bragg peak is over half a perfect crystal's. Glassy ones have 0.15 to 0.4 of it, and some lie between.", "The hybrid's gaps of these glasses can miss those of real films by about 2 eV either way. Silica's is 9.9 eV against a measured 8.9 (Afanas'ev and Stesmans, 2000).", "The quick quench leaves defects in some films, such as molecules of water, or silicon with under four anions."], "this_stack": {"electron_barrier_ev": 0.149, "hole_barrier_ev": 1.198, "r2scan_gap_at_one_k_point_ev": 1.838}, "mean_of_all_stacks": {"electron_barrier_ev": -0.058, "hole_barrier_ev": 1.405, "percent_with_a_gap": 100.0}, "partly_crystallised": false, "strongest_bragg_peak_of_the_cations": 0.254, "closest_pair_across_without_hydrogen": {"atoms": "S–O", "angstrom": 2.83}, "hydrogens_on_no_anion": 0, "oxygens_with_two_or_more_hydrogens": 1, "quench_ps": 15.3, "structure_from_learned_potential": {"lattice_angstrom": [[10.97, 0.0, 0.0], [-5.485, 9.5, 0.0], [0.0, 0.0, 21.911]], "sites_fractional": [["W", 0.1582, 0.6572, 0.0716], ["S", 0.825, 0.3242, 0.0003], ["S", 0.8239, 0.3245, 0.1432], ["W", 0.3249, 0.9918, 0.0705], ["S", 0.9907, 0.6561, 0.0009], ["S", 0.9876, 0.6574, 0.1412], ["W", 0.158, 0.1576, 0.0715], ["S", 0.8234, 0.826, 0.0006], ["S", 0.8245, 0.8248, 0.1431], ["W", 0.3249, 0.4919, 0.0712], ["S", 0.992, 0.1588, 0.0014], ["S", 0.9929, 0.1587, 0.1436], ["W", 0.4924, 0.8235, 0.071], ["S", 0.1573, 0.4911, 0.0001], ["S", 0.1593, 0.4927, 0.1431], ["W", 0.4906, 0.3238, 0.0707], ["S", 0.1569, 0.9899, 0.0001], ["S", 0.157, 0.9892, 0.1421], ["W", 0.6573, 0.6579, 0.0716], ["S", 0.3233, 0.3238, 0.9994], ["S", 0.325, 0.3255, 0.1419], ["W", 0.8248, 0.992, 0.0724], ["S", 0.492, 0.6575, 0.9995], ["S", 0.4916, 0.658, 0.143], ["W", 0.6573, 0.1577, 0.0715], ["S", 0.324, 0.8235, 0.9997], ["S", 0.3275, 0.827, 0.1404], ["W", 0.8221, 0.4891, 0.0715], ["S", 0.4913, 0.1575, 0.9992], ["S", 0.4897, 0.1577, 0.1423], ["W", 0.9896, 0.8245, 0.0709], ["S", 0.6585, 0.4918, 0.9999], ["S", 0.6559, 0.4901, 0.1425], ["W", 0.9917, 0.3251, 0.0722], ["S", 0.6579, 0.991, 0.0006], ["S", 0.6573, 0.9914, 0.1431], ["O", 0.5823, 0.1269, 0.4416], ["O", 0.6633, 0.3681, 0.7384], ["O", 0.7989, 0.7655, 0.4054], ["Ti", 0.2205, 0.8872, 0.5277], ["O", 0.1764, 0.5877, 0.7729], ["Ti", 0.2731, 0.9233, 0.6779], ["Ti", 0.6943, 0.6343, 0.341], ["N", 0.9724, 0.6041, 0.3312], ["Ti", 0.5089, 0.9133, 0.5724], ["Ti", 0.1027, 0.3817, 0.7522], ["O", 0.22, 0.3085, 0.7313], ["O", 0.6975, 0.4776, 0.3736], ["O", 0.9807, 0.9622, 0.7863], ["Ti", 0.4552, 0.6373, 0.5261], ["N", 0.3705, 0.8766, 0.4847], ["Ti", 0.9398, 0.5265, 0.5241], ["Ti", 0.5933, 0.2283, 0.6625], ["Ti", 0.9987, 0.137, 0.8292], ["O", 0.9907, 0.5992, 0.4447], ["O", 0.233, 0.3041, 0.3551], ["Ti", 0.1924, 0.0954, 0.3405], ["O", 0.0761, 0.4132, 0.2918], ["O", 0.9286, 0.7612, 0.8875], ["Ti", 0.826, 0.0912, 0.6782], ["O", 0.4652, 0.8897, 0.8378], ["N", 0.4403, 0.6894, 0.4255], ["O", 0.4364, 0.4892, 0.5818], ["Ti", 0.0401, 0.624, 0.7281], ["O", 0.4402, 0.101, 0.7096], ["O", 0.3374, 0.0805, 0.3694], ["O", 0.4812, 0.7148, 0.7325], ["Ti", 0.8426, 0.4537, 0.392], ["O", 0.2581, 0.5688, 0.5199], ["Ti", 0.4243, 0.0255, 0.7994], ["Ti", 0.0463, 0.276, 0.3659], ["N", 0.4241, 0.7254, 0.6031], ["O", 0.2621, 0.9703, 0.8417], ["Ti", 0.0735, 0.9179, 0.8474], ["O", 0.6641, 0.6609, 0.6392], ["O", 0.5914, 0.847, 0.5158], ["Ti", 0.9451, 0.8428, 0.7167], ["Ti", 0.9764, 0.7261, 0.272], ["Ti", 0.6885, 0.5437, 0.6968], ["N", 0.991, 0.2678, 0.4518], ["O", 0.5019, 0.4879, 0.7285], ["Ti", 0.6551, 0.5471, 0.5667], ["Ti", 0.411, 0.9776, 0.4041], ["Ti", 0.567, 0.2252, 0.5075], ["O", 0.6862, 0.8172, 0.3158], ["O", 0.7009, 0.9564, 0.7425], ["O", 0.8378, 0.4602, 0.8322], ["N", 0.9278, 0.1211, 0.3093], ["O", 0.5134, 0.9421, 0.3493], ["Ti", 0.3469, 0.2998, 0.538], ["O", 0.7864, 0.3664, 0.4787], ["Ti", 0.557, 0.6158, 0.8081], ["Ti", 0.7345, 0.8409, 0.471], ["O", 0.8411, 0.2941, 0.3691], ["Ti", 0.7747, 0.3154, 0.7744], ["O", 0.6455, 0.7919, 0.8418], ["N", 0.6538, 0.9673, 0.6309], ["O", 0.3457, 0.9341, 0.6018], ["O", 0.0989, 0.0815, 0.8805], ["O", 0.2373, 0.1453, 0.2614], ["Ti", 0.0665, 0.7726, 0.3932], ["Ti", 0.8209, 0.6181, 0.836], ["O", 0.9817, 0.1648, 0.626], ["O", 0.7985, 0.1459, 0.528], ["O", 0.6291, 0.4084, 0.6328], ["O", 0.0157, 0.7403, 0.7841], ["Ti", 0.793, 0.1731, 0.4442], ["O", 0.7617, 0.9893, 0.4168], ["N", 0.3096, 0.243, 0.6266], ["O", 0.385, 0.5868, 0.8347], ["Ti", 0.0681, 0.0281, 0.4861], ["O", 0.6359, 0.1404, 0.8063], ["N", 0.103, 0.339, 0.8345], ["Ti", 0.6247, 0.8098, 0.6715], ["Ti", 0.3448, 0.4051, 0.6729], ["O", 0.8366, 0.592, 0.5575], ["N", 0.0466, 0.0801, 0.4023], ["O", 0.5038, 0.5567, 0.342], ["O", 0.3712, 0.4291, 0.4688], ["O", 0.9412, 0.1931, 0.75], ["Ti", 0.5114, 0.7755, 0.3425], ["Ti", 0.1749, 0.6161, 0.317], ["O", 0.6374, 0.653, 0.5056], ["O", 0.009, 0.428, 0.5693], ["N", 0.2366, 0.7742, 0.378], ["O", 0.4456, 0.2225, 0.8332], ["O", 0.1235, 0.6954, 0.5454], ["N", 0.1297, 0.9037, 0.4564], ["O", 0.1538, 0.724, 0.2498], ["O", 0.3702, 0.1471, 0.5077], ["Ti", 0.1223, 0.1016, 0.6196], ["Ti", 0.8857, 0.9603, 0.3545], ["Ti", 0.6663, 0.9634, 0.823], ["N", 0.1243, 0.9568, 0.6835], ["Ti", 0.362, 0.7154, 0.7894], ["Ti", 0.3496, 0.4789, 0.3949], ["O", 0.8867, 0.9326, 0.5155], ["O", 0.9499, 0.4305, 0.7277], ["O", 0.6273, 0.5286, 0.856], ["Ti", 0.2726, 0.6845, 0.4485], ["O", 0.7511, 0.6794, 0.7657], ["O", 0.7846, 0.6526, 0.2684], ["O", 0.1178, 0.9678, 0.5669], ["N", 0.0358, 0.8847, 0.3243], ["O", 0.184, 0.5046, 0.3907], ["O", 0.3227, 0.8621, 0.7491], ["O", 0.8447, 0.9089, 0.6748], ["O", 0.8905, 0.6423, 0.686], ["O", 0.7403, 0.2096, 0.687], ["O", 0.5653, 0.3892, 0.5171], ["O", 0.5808, 0.1595, 0.5826], ["O", 0.356, 0.6762, 0.2929], ["Ti", 0.2183, 0.607, 0.6033], ["O", 0.218, 0.4804, 0.6577], ["O", 0.1643, 0.7061, 0.6641], ["Ti", 0.9887, 0.255, 0.5384], ["N", 0.8296, 0.0803, 0.8691], ["N", 0.1443, 0.2039, 0.5327], ["H", 0.8672, 0.1296, 0.2764], ["H", 0.0096, 0.3765, 0.2588], ["H", 0.2343, 0.7808, 0.2236], ["H", 0.2473, 0.2297, 0.2431], ["H", 0.8229, 0.0883, 0.915], ["H", 0.3594, 0.2117, 0.8501], ["H", 0.1811, 0.4058, 0.863], ["H", 0.5173, 0.3219, 0.834]]}, "structure_after_r2scan": {"lattice_angstrom": [[10.97, 0.0, 0.0], [-5.485, 9.5, 0.0], [0.0, 0.0, 21.911]], "sites_fractional": [["W", 0.1555, 0.6226, 0.069], ["S", 0.8226, 0.2891, 0.9979], ["S", 0.8221, 0.2893, 0.141], ["W", 0.3227, 0.9563, 0.0685], ["S", 0.9883, 0.6221, 0.9976], ["S", 0.9856, 0.6215, 0.1397], ["W", 0.1561, 0.123, 0.0691], ["S", 0.8206, 0.7912, 0.9983], ["S", 0.8225, 0.7901, 0.1411], ["W", 0.3228, 0.4571, 0.0684], ["S", 0.9895, 0.1236, 0.9987], ["S", 0.9907, 0.1242, 0.1418], ["W", 0.4905, 0.7895, 0.0685], ["S", 0.1552, 0.4564, 0.997], ["S", 0.1577, 0.4577, 0.1409], ["W", 0.4893, 0.2895, 0.0686], ["S", 0.1554, 0.9555, 0.9974], ["S", 0.1555, 0.9556, 0.1404], ["W", 0.6555, 0.6227, 0.0694], ["S", 0.3222, 0.2894, 0.9967], ["S", 0.3239, 0.2914, 0.1397], ["W", 0.8228, 0.9575, 0.07], ["S", 0.4901, 0.6229, 0.9968], ["S", 0.4892, 0.6229, 0.1408], ["W", 0.6551, 0.1223, 0.0693], ["S", 0.3225, 0.7888, 0.9968], ["S", 0.3249, 0.7904, 0.139], ["W", 0.8206, 0.4553, 0.069], ["S", 0.4897, 0.1226, 0.9969], ["S", 0.4882, 0.1227, 0.1406], ["W", 0.988, 0.7895, 0.0686], ["S", 0.6556, 0.4564, 0.9972], ["S", 0.6544, 0.4553, 0.1409], ["W", 0.9902, 0.2905, 0.0697], ["S", 0.6569, 0.9567, 0.9975], ["S", 0.6551, 0.956, 0.1412], ["O", 0.5831, 0.1368, 0.443], ["O", 0.6667, 0.3731, 0.738], ["O", 0.7951, 0.7737, 0.4089], ["Ti", 0.2179, 0.8993, 0.531], ["O", 0.1814, 0.5911, 0.7701], ["Ti", 0.2751, 0.9306, 0.68], ["Ti", 0.6898, 0.643, 0.3431], ["N", 0.9694, 0.6134, 0.3332], ["Ti", 0.5077, 0.9202, 0.5738], ["Ti", 0.1044, 0.3849, 0.7374], ["O", 0.1926, 0.2764, 0.7061], ["O", 0.6962, 0.4891, 0.3778], ["O", 0.9822, 0.9741, 0.7869], ["Ti", 0.4482, 0.6468, 0.5241], ["N", 0.3636, 0.8846, 0.4859], ["Ti", 0.936, 0.5361, 0.526], ["Ti", 0.587, 0.2377, 0.6625], ["Ti", 0.009, 0.1472, 0.8271], ["O", 0.9925, 0.6069, 0.4467], ["O", 0.2249, 0.3127, 0.3561], ["Ti", 0.1887, 0.1056, 0.3426], ["O", 0.0692, 0.4238, 0.2917], ["O", 0.9395, 0.7699, 0.8871], ["Ti", 0.8234, 0.0993, 0.6777], ["O", 0.4746, 0.9008, 0.8382], ["N", 0.4328, 0.6961, 0.4267], ["O", 0.4316, 0.4968, 0.5831], ["Ti", 0.0432, 0.6309, 0.7301], ["O", 0.4401, 0.1089, 0.7132], ["O", 0.3349, 0.0906, 0.3695], ["O", 0.4894, 0.7185, 0.7368], ["Ti", 0.8415, 0.4639, 0.3948], ["O", 0.2488, 0.5724, 0.5196], ["Ti", 0.433, 0.0362, 0.7996], ["Ti", 0.0414, 0.2896, 0.3676], ["N", 0.4121, 0.731, 0.5997], ["O", 0.2674, 0.9805, 0.8402], ["Ti", 0.0802, 0.929, 0.8471], ["O", 0.6614, 0.6656, 0.643], ["O", 0.5863, 0.8571, 0.5151], ["Ti", 0.9512, 0.8516, 0.7163], ["Ti", 0.9717, 0.7363, 0.2755], ["Ti", 0.689, 0.5465, 0.6998], ["N", 0.9912, 0.2791, 0.4552], ["O", 0.4957, 0.483, 0.7298], ["Ti", 0.6537, 0.5589, 0.5681], ["Ti", 0.4089, 0.9884, 0.4054], ["Ti", 0.5648, 0.2346, 0.5086], ["O", 0.6839, 0.8256, 0.3202], ["O", 0.7057, 0.9656, 0.7451], ["O", 0.8604, 0.4794, 0.8217], ["N", 0.924, 0.1304, 0.3123], ["O", 0.5103, 0.9503, 0.3518], ["Ti", 0.3484, 0.3097, 0.5359], ["O", 0.7858, 0.3775, 0.4813], ["Ti", 0.5654, 0.6295, 0.813], ["Ti", 0.734, 0.8508, 0.4734], ["O", 0.8431, 0.305, 0.3724], ["Ti", 0.7859, 0.3185, 0.7689], ["O", 0.6589, 0.8047, 0.8456], ["N", 0.651, 0.9661, 0.6328], ["O", 0.3467, 0.9451, 0.6045], ["O", 0.1063, 0.0937, 0.8801], ["O", 0.2225, 0.1479, 0.2619], ["Ti", 0.0611, 0.7821, 0.3967], ["Ti", 0.8309, 0.6287, 0.8346], ["O", 0.9776, 0.1757, 0.6272], ["O", 0.7975, 0.1569, 0.5309], ["O", 0.6345, 0.42, 0.6329], ["O", 0.0221, 0.7593, 0.7827], ["Ti", 0.7902, 0.1811, 0.4477], ["O", 0.761, 0.0001, 0.4204], ["N", 0.3354, 0.252, 0.6228], ["O", 0.3942, 0.6036, 0.8401], ["Ti", 0.0656, 0.0397, 0.4915], ["O", 0.6455, 0.1517, 0.8055], ["N", 0.1343, 0.3441, 0.8191], ["Ti", 0.6359, 0.8182, 0.6772], ["Ti", 0.3555, 0.4115, 0.6679], ["O", 0.8361, 0.609, 0.5568], ["N", 0.0446, 0.0899, 0.4056], ["O", 0.4991, 0.5654, 0.3428], ["O", 0.3721, 0.4423, 0.4692], ["O", 0.9321, 0.2102, 0.7493], ["Ti", 0.5069, 0.7831, 0.3444], ["Ti", 0.1702, 0.6256, 0.3175], ["O", 0.632, 0.6635, 0.5084], ["O", 0.006, 0.4403, 0.5731], ["N", 0.2311, 0.785, 0.38], ["O", 0.4611, 0.2317, 0.8389], ["O", 0.122, 0.7064, 0.548], ["N", 0.1213, 0.9102, 0.4605], ["O", 0.1484, 0.7371, 0.2506], ["O", 0.3695, 0.156, 0.5051], ["Ti", 0.1391, 0.1297, 0.6268], ["Ti", 0.8855, 0.97, 0.3585], ["Ti", 0.6749, 0.9749, 0.826], ["N", 0.1287, 0.9695, 0.6852], ["Ti", 0.365, 0.7223, 0.7902], ["Ti", 0.3451, 0.4885, 0.3951], ["O", 0.8846, 0.9446, 0.5193], ["O", 0.9574, 0.4395, 0.7182], ["O", 0.6397, 0.5389, 0.8576], ["Ti", 0.2639, 0.6937, 0.4496], ["O", 0.7509, 0.6864, 0.7669], ["O", 0.7803, 0.6599, 0.2705], ["O", 0.1255, 0.9889, 0.5706], ["N", 0.0283, 0.8929, 0.3282], ["O", 0.1784, 0.5153, 0.3903], ["O", 0.3305, 0.8687, 0.75], ["O", 0.8469, 0.9186, 0.677], ["O", 0.8907, 0.6501, 0.6877], ["O", 0.7352, 0.2155, 0.6847], ["O", 0.5658, 0.4, 0.5189], ["O", 0.5773, 0.1665, 0.5834], ["O", 0.3518, 0.6883, 0.294], ["Ti", 0.2112, 0.6132, 0.6028], ["O", 0.2241, 0.4919, 0.661], ["O", 0.1631, 0.7153, 0.6659], ["Ti", 0.9885, 0.2676, 0.541], ["N", 0.8411, 0.1065, 0.8688], ["N", 0.1468, 0.2194, 0.538], ["H", 0.8571, 0.1367, 0.2819], ["H", 0.993, 0.3881, 0.2626], ["H", 0.2305, 0.7911, 0.2252], ["H", 0.1719, 0.1874, 0.2416], ["H", 0.8396, 0.1778, 0.8983], ["H", 0.3847, 0.2249, 0.8634], ["H", 0.2238, 0.4104, 0.8422], ["H", 0.5322, 0.3307, 0.8346]]}, "definitions": "The barrier for holes is the channel's valence edge less the insulator's, and that for electrons is the insulator's conduction edge less the channel's. By our own rule, the glass's valence edge passes over one filled level for every 20 anions, which in oxides usually puts it 0.2 to 0.7 eV under the highest, and with nitrogen can put it further. Its conduction edge passes over up to as many empty levels that are spread over fewer than ten atoms.", "run_times": ["r²SCAN and HSE06 on the channel in our DFT code, 2 runs (3 to 12 atoms): 22 to 28 s each on 16 vCPUs (AMD EPYC, Intel Xeon).", "melt, quench and vibrations of the glass with PET-MAD, 6 runs (107 atoms): 2,569 to 3,257 s each on 4 vCPUs (AMD EPYC).", "r²SCAN relaxation of the glass in our DFT code, 6 runs (107 atoms): 249 to 757 s each on 16 vCPUs (AMD EPYC).", "levels of the glass in our DFT code, once with HSE06 and twice with dielectric-dependent PBE0, 6 runs (107 atoms): 299 to 1,063 s each on 16 vCPUs (AMD EPYC, Intel Xeon).", "melt and quench of the film with PET-MAD, 16 runs (130 atoms): 1,856 to 2,684 s each on 4 vCPUs (AMD EPYC).", "relaxation of the sheet on the film with PET-MAD and D3, 16 runs (166 atoms): 508 to 703 s each on 4 vCPUs (AMD EPYC).", "r²SCAN+rVV10 relaxation of the stack in our DFT code, 16 runs (166 atoms): 76 to 157 s each on 16 vCPUs (AMD EPYC, Intel Xeon)."]}